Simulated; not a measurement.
{"formula": "Rb3Ce3HfS8", "space_group": "R-3m", "property": "refractive index and optical absorption", "method": {"name": "r²SCAN+rVV10 by independent particles, moved to HSE06's gap, without excitons, local fields, phonons or spin–orbit coupling", "program": "dft", "known_error": "We have no test on magnets, and in our tests on 54 other crystals with direct gaps over 1.2 eV, it missed the refractive index measured below the gap by 3% on average."}, "notes": ["Spin–orbit coupling, which is left out, splits a partly filled f shell, and may change the gap and this spectrum markedly.", "The onsets share the error of HSE06's gap. We have no test on such magnets, and in our tests on 44 magnetic insulators of 3d metals HSE06 missed the measured gap by 0.7 eV on average.", "The remaining notes are on the crystal's structure and ground state.", "r²SCAN leaves the 4f electron of trivalent Ce at the Fermi level, which can make an insulator a metal. A partly filled 4f shell has several states in r²SCAN, and a calculation can end in one that is up to 0.1 eV per atom above the lowest.", "Beside the open 4f shell of trivalent Ce, Eu or Yb, the gap in r²SCAN+rVV10 usually opens at the 4f levels, and was 4 to 8 times too narrow in our tests on five oxides.", "r²SCAN+rVV10 can choose the wrong magnetic order, or give one to a crystal that really has none."], "caution": "Some of these results are doubtful; see the notes after them.", "structure": {"cell": {"a": 8.218, "c": 23.163}, "sites": [["Rb", "9d", 0.5, 0, 0.5], ["Ce", "9e", 0.5, 0, 0], ["Hf", "3a", 0, 0, 0], ["S", "6c", 0, 0, 0.2667], ["S", "18h", 0.1515, 0.8485, 0.0619]], "relaxed_in": "r²SCAN+rVV10", "starting_structure": "a calculated one from the Alexandria database"}, "values": {"refractive_index_at_long_wavelengths": 2.02, "electronic_permittivity": 4.07, "refractive_index_at_589_nm": 2.08, "refractive_index_at_589_nm_by_polarisation": {"across c": 2.13, "along c": 1.98}, "birefringence_at_long_wavelengths": 0.131, "birefringence_at_589_nm": 0.158, "abbe_number": null, "onset_of_direct_absorption_at_1_per_μm_eV": 2.85, "onset_above_band_gap_eV": 0.16, "onset_of_direct_absorption_at_10_per_μm_eV": 5.21, "direct_absorption_at_589_nm_per_μm": 0, "efficiency_of_an_ideal_solar_cell_0.5_μm_thick_by_direct_absorption_percent": 5.9}, "ground_state": {"method": "r²SCAN+rVV10", "program": "dft", "energy_above_hull_meV_per_atom": 23, "magnetic_order": "ferrimagnetic", "kind_of_order_is_decided_in_this_method": false}, "notes_on_the_results": {"notes": ["Every transition is moved up by 2.15 eV, which makes the least direct gap 2.69 eV, as in HSE06. That is also its band gap. The spectrum's run in the DFT code moved the transitions up by 2.07 eV, and our own script moved them from there to HSE06's direct gap, keeping their dipoles and finding the change in ε₁ by the Kramers–Kronig relation.", "The transition across r²SCAN+rVV10's least direct gap, at Γ, is weak: its Kane energy 2|p|²/m is 0.02 eV, as a mean over polarisations (0.03 across c and 0.00 along c). The first transition at that point whose mean Kane energy is 1 eV or more lies 2.34 eV higher.", "Some polarisation reaches 1 per μm at 2.73 eV, and at 3.47 eV all of them do, a spread of 0.74 eV. By axis, it is first reached at 2.78 eV across c and 3.47 eV along c. In between, the strongest absorption falls back to 1.8 per μm, at 3.02 eV.", "Up to 10 eV, the mean ε₂, smoothed by 0.1 eV, has peaks of 0.27 at 3.2 eV, 6.3 at 6.0 eV, 3.8 at 7.6 eV and 6.8 at 9.0 eV.", "The mean index rises by 0.0561 from 656 to 486 nm, for an Abbe number of 19.3, which doesn't count, since the crystal absorbs at or near those wavelengths.", "The mean indices, the absorption, its onsets and the efficiency are from n and k averaged over the three principal polarisations, whose permittivities are the eigenvalues of the complex tensor. The electronic permittivity is the mean of those eigenvalues in the static limit, and so needn't be the mean index squared.", "Sunlight (AM1.5G) offers 4.1 mA/cm² above the band gap of 2.69 eV, of which a film 500 nm thick on a mirror, with no reflection at its front, absorbs 2.7. With only the radiative loss of a perfect absorber with that gap, a film's efficiency would be 5.9%. That is as uncertain as the absorption near the edge.", "The shift exceeds the gap that it corrects, so the strength of the absorption near the edge is uncertain. Where that absorption is strong, the index is uncertain too, even at long wavelengths. In a magnet one shift for all transitions is crude, and those within an ion's own shell, which colour many such crystals, are missing. r²SCAN+rVV10 misplaces the f levels of Ce, so the transitions from or to them are unreliable.", "The order of its spins splits polarisations that the given structure makes alike, so the spread of the onsets is unsure, and the birefringence may owe something to that order.", "The remaining notes are on the crystal's structure and ground state.", "The magnetic order is undecided, since the states that were compared may fill their orbitals differently."]}, "run_times": {"this_property": ["HSE06 single point with band energies, 2 runs (15 atoms, 16 k-points, bands at 3 k-points, spin-polarised): 7.4 to 11 min each on 16 vCPUs (Intel Xeon).", "PBEsol+U single point, with its SCF unconverged, 2 runs (15 atoms, 9 k-points, spin-polarised): 6.0 to 16 min each on 4 vCPUs (Intel Xeon).", "PBEsol+U single point (15 atoms, 9 k-points, spin-polarised): 8.6 min on 4 vCPUs (Intel Xeon).", "PBEsol+U single point (15 atoms, 9 k-points, spin-polarised): 10 s on 16 vCPUs (Intel Xeon).", "PBEsol+U search for the lowest filling of the orbitals (15 atoms, 9 k-points, spin-polarised, light settings): 49 s on 4 vCPUs (Intel Xeon).", "r²SCAN+rVV10 single point with independent-particle optics, 2 runs (15 atoms, 108 k-points, spin-polarised): 2.3 min (1 k-point for the optics, 65 empty bands) and 33 min (121 empty bands, k·p interpolation between the k-points) on 16 vCPUs.", "Together these used 17 vCPU-hours.", "Of these, the runs added for an absorption spectrum (methods run: r²SCAN+rVV10) used 9.5 vCPU-hours.", "A calculation may also rest on runs that weren't added for it."]}}